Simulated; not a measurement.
{"formula": "NpI3Cl", "space_group": "Cmcm", "property": "Bader charges", "method": {"name": "r²SCAN+rVV10, with Bader's analysis of the density", "program": "our DFT code", "known_error": "In our tests on over 100 crystals, our DFT code's and VASP's mean charges of an element differed by 0.01 e in the median, and by about 0.3 e at most, in perchlorates, where our DFT code's match a calculation with all the electrons."}, "notes": ["Sites are numbered by element in the order of the structure's list, and are given only where an element's atoms differ by 0.05 e or more.", "A Bader charge is not an oxidation state: in a salt it's usually smaller, and in an alloy it also counts how the atoms share the space.", "Our own script averages the atoms' charges, and gives any maximum of the density on a bond between two like atoms of a non-metal or metalloid to those atoms.", "The values leave out spin–orbit coupling.", "The remaining notes are on the crystal's structure and ground state.", "A partly filled 5f shell has several states in r²SCAN, and a calculation can end in one that is up to 0.1 eV per atom above the lowest, with another gap and another ranking of the magnetic orders.", "The ground state's moments on neptunium are the spins alone, without the orbital moments that spin–orbit coupling brings. The real moments on neptunium, and their order, may be quite different, or they may vanish.", "r²SCAN puts the filled 5f levels of neptunium too high and the empty ones too low, so the real gap may be much wider than r²SCAN's, as it was by 1.5 to 2 eV in our tests of three dioxides.", "With spin–orbit coupling a gap in r²SCAN+rVV10 is usually too narrow, so it needn't be nearer the real one than the gap without.", "r²SCAN+rVV10 can choose the wrong magnetic order, or give one to a crystal that really has none."], "caution": "The crystal's structure or ground state is in some doubt; see the notes after the results.", "values": {"mean_charges_e": {"Np": 1.98, "I": -0.47, "Cl": -0.57}, "charges_of_unlike_sites_e": {"I1": -0.42, "I2": -0.49}, "mean_basin_volumes_Å3": {"Np": 20.8, "I": 49.5, "Cl": 34.3}}, "structure": {"cell": {"a": 4.399, "b": 17.022, "c": 11.018}, "sites": [["Np", "4c", 0, 0.1238, 0.25], ["I", "4c", 0, 0.9535, 0.25], ["I", "8f", 0, 0.3759, 0.5555], ["Cl", "4c", 0, 0.2698, 0.25]], "relaxed_in": "r²SCAN+rVV10", "starting_structure": "a calculated one from the Alexandria database"}, "ground_state": {"method": "r²SCAN+rVV10", "program": "our DFT code", "energy_above_hull_meV_per_atom": 83, "magnetic_order": "antiferromagnetic", "kind_of_order_is_decided_in_this_method": false}, "notes_on_the_results": {"notes": ["The remaining notes are on the crystal's structure and ground state.", "The ground state's band edges weren't searched for again with spin–orbit coupling, so its gap with that may be too wide.", "Its orders lie further apart than couplings of spins could put them, mostly by their fillings of the 5f orbitals, so the order is in doubt."]}, "run_times": {"this_property": ["Our DFT code, r²SCAN+rVV10 single point with Bader charges (20 atoms, 96 k-points, spin-polarised): 9.2 min on 16 vCPUs (Intel Xeon)."]}}